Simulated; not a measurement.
{"formula": "CeCI", "space_group": "C2/m", "property": "magnetic ground state among collinear orders", "method": {"name": "r²SCAN+rVV10", "program": "dft", "known_error": "On compounds of Ce, Yb and the actinides in our tests, it told rightly whether a magnet has a net moment or is an antiferromagnet in 29 of 41, and gave moments to 30 of 43 that have no magnetic order. Its competing phases and elements may have used any of our builds. Put on one zero, their energies agreed within 0.13 meV per atom in nine of ten, but about one magnetic run in fifty ended in another state."}, "notes": ["The moments are spins alone, and a site's is that within a sphere whose radius is about 0.4 of its atom's shortest bond.", "The values with spin–orbit coupling rest on a further run, with no atom moved and the spins started along c. All the others leave it out. A small change in Ce's spin doesn't show that the coupling matters little.", "r²SCAN leaves the 4f electron of trivalent Ce at the Fermi level, which can make an insulator a metal. A partly filled 4f shell has several states in r²SCAN, and a calculation can end in one that is up to 0.1 eV per atom above the lowest.", "Beside the open 4f shell of trivalent Ce, Eu or Yb, the gap in r²SCAN+rVV10 usually opens at the 4f levels, and was 4 to 8 times too narrow in our tests on five oxides.", "The moment on Ce is the spin alone, without the orbital moment, which opposes the spin and is usually larger."], "caution": "Some of these results are doubtful; see the notes after them.", "values": {"magnetic_order": "antiferromagnetic", "kind_of_order_is_decided_in_this_method": true, "net_moment_μB_per_formula_unit": 0.0, "site_moments_μB": {"Ce": [0.76, -0.76]}, "with_spin_orbit": {"sizes_of_spin_moments_μB": {"Ce": 0.73}}, "without_it_on_the_same_k_points": {"sizes_of_spin_moments_μB": {"Ce": 0.76}}, "list_of_orders": [{"order": "the ground state's order (spins opposed in all of the Ce–Ce pairs at 3.53 Å, all at 3.91 Å and all at 8.14 Å)", "energy_meV_per_magnetic_atom": -18.5}, {"order": "spins opposed in none of the Ce–Ce pairs at 3.53 Å, half at 3.91 Å and half at 8.14 Å", "energy_meV_per_magnetic_atom": -12.9}, {"order": "spins opposed in all of the Ce–Ce pairs at 3.53 Å, 1/4 at 3.91 Å and 3/4 at 8.14 Å", "energy_meV_per_magnetic_atom": -9.5}, {"order": "spins opposed in all of the Ce–Ce pairs at 3.53 Å, none at 3.91 Å and none at 8.14 Å", "energy_meV_per_magnetic_atom": -9.4}, {"order": "parallel spins", "energy_meV_per_magnetic_atom": 0}]}, "structure": {"cell": {"a": 7.534, "b": 3.981, "c": 10.671, "beta": 93.05}, "sites": [["Ce", "4i", 0.1469, 0, 0.1334], ["C", "4i", 0.4216, 0, 0.0266], ["I", "4i", 0.1686, 0, 0.6623]], "relaxed_in": "r²SCAN+rVV10", "starting_structure": "a calculated one from the Alexandria database"}, "ground_state": {"method": "r²SCAN+rVV10", "program": "dft", "energy_above_hull_meV_per_atom": 0}, "notes_on_the_results": {"notes": ["By their coarse meshes of k-points, the list's energies can be several meV off.", "By an estimate, a mixture with Ce₃C₂I₃ (structure by analogy, space group C222_1), which is not calculated here, lies about 10 meV per atom below the lowest calculated mixture of competing phases. That is too little for an estimate to count, so the energy above the hull may be too low. The estimate rests on stored DFT results in the DFT code's r²SCAN+rVV10.", "One compound that might be among its lowest competing phases, Ce₁₂C₆I₁₇ (from the Materials Project, space group C2/c, with 70 atoms in its primitive cell), went uncalculated, so the energy above the hull may be too low.", "Spins are opposed in all of the Ce–Ce pairs at 3.51 Å and in all at 3.87 Å. The spins form alternating (001) layers, 2.8 to 7.8 Å apart.", "This is the lowest state found from 13 collinear starts. The list's distances and energies, per Ce, are from rougher runs with fewer k-points, on the structure relaxed from parallel spins. With the two compared states relaxed and with the full k-points, this state lies 22 meV per Ce below parallel spins. The list leaves out further states, from −8.3 up."]}}